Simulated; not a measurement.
{"formula": "La4AuGe3", "space_group": "Pmm2", "property": "magnetic ground state among collinear orders", "method": {"name": "r²SCAN", "program": "dft", "known_error": "On metals with no moment on V to Ni or in an f shell in our tests, it told rightly whether a magnet has a net moment or is an antiferromagnet in 4 of 7, gave moments to 7 of 18 that have no magnetic order, and made weak magnets' moments several times too large. Its competing phases and elements may have used any of our builds. Put on one zero, their energies agreed within 0.13 meV per atom in nine of ten, but about one magnetic run in fifty ended in another state."}, "notes": ["The moments are spins alone, and a site's is that within a sphere whose radius is about 0.4 of its atom's shortest bond.", "A label such as La1 counts that element's sites, in the structure's order.", "The values with spin–orbit coupling rest on a further run, with no atom moved and the spins started along c. All the others leave it out.", "The polarisation is averaged over about 0.1 eV.", "r²SCAN can give a metal moments that are too large, or that the real one lacks, and can choose the wrong order."], "caution": "Some of these results are doubtful; see the notes after them.", "values": {"magnetic_order": "ferromagnetic", "kind_of_order_is_decided_in_this_method": false, "net_moment_μB_per_formula_unit": 0.55, "magnetisation_T": 0.029, "site_moments_μB": {"La1": -0.05, "La2": 0.14, "La3": 0.14}, "spin_polarisation_at_fermi_level_percent": 3, "with_spin_orbit": {"net_spin_moment_μB_per_formula_unit": 0.55}, "without_it_on_the_same_k_points": {"net_spin_moment_μB_per_formula_unit": 0.57}, "list_of_orders": [{"order": "parallel spins", "energy_meV_per_magnetic_atom": 0}, {"order": "no moments", "energy_meV_per_magnetic_atom": 25}]}, "structure": {"cell": {"a": 4.298, "b": 4.442, "c": 11.536}, "sites": [["La", "1a", 0, 0, 0], ["La", "1b", 0, 0.5, 0.4952], ["La", "1c", 0.5, 0, 0.2769], ["La", "1d", 0.5, 0.5, 0.7731], ["Au", "1a", 0, 0, 0.7169], ["Ge", "1b", 0, 0.5, 0.214], ["Ge", "1c", 0.5, 0, 0.5595], ["Ge", "1d", 0.5, 0.5, 0.0594]], "relaxed_in": "r²SCAN", "starting_structure": "a calculated one from the Alexandria database"}, "ground_state": {"method": "r²SCAN", "program": "dft", "energy_above_hull_meV_per_atom": 66}, "notes_on_the_results": {"notes": ["By their coarse meshes of k-points, the list's energies can be several meV off.", "The magnetic order is undecided, since a rougher run with opposed spins, which are slight within the atomic spheres, ended near or below parallel spins and wasn't followed up. The values are for the lowest of the other states.", "No state is clearly lower than this one, of those found from seven collinear starts. The list's distances and energies, per magnetic atom, are from rougher runs with fewer k-points, on the structure relaxed from parallel spins. With the two compared states relaxed and with the full k-points, the best other state lies 18.9 meV per magnetic atom higher. One rougher run, whose opposed spins are slight within the atomic spheres, ended 2.3 meV per magnetic atom above parallel spins, and isn't counted among the other states. So parallel spins may lead by less or not at all. The atoms that count as magnetic here are half of the La."]}}